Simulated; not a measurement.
{"formula": "V5P3N", "space_group": "P6_3/mcm", "property": "altermagnetism and spin splitting", "method": {"name": "r²SCAN", "program": "dft", "known_error": "Its classing of a given order agreed with a second analysis for all 137 antiferromagnets in our tests, so it is as sure as the calculated order and structure."}, "caution": "The crystal's structure or ground state is in some doubt; see the notes after the results.", "structure": {"cell": {"a": 6.836, "c": 5.068}, "sites": [["V", "4d", "1/3", "2/3", 0], ["V", "6g", 0.2306, 0, 0.25], ["P", "6g", 0.5951, 0, 0.25], ["N", "2b", 0, 0, 0]], "relaxed_in": "r²SCAN", "starting_structure": "a calculated one from the Materials Project"}, "values": {"is_altermagnet": false, "largest_spin_moment_within_a_sphere_μB": 0.48, "best_other_order_less_best_altermagnet_meV_per_magnetic_atom": -0.3}, "ground_state": {"method": "r²SCAN", "program": "dft", "energy_above_hull_meV_per_atom": 95, "magnetic_order": "antiferromagnetic"}, "notes_on_the_results": {"notes": ["In the calculated order, spins are parallel out to 2.73 Å, and opposed in all of the V2–V2 pairs at 2.98 Å and in all at 4.05 Å. That leaves out the V atoms with smaller moments. An element's sites are numbered as they come in the structure. The real crystal's pattern can be another.", "It isn't an altermagnet, since an inversion takes one spin's atoms to the other's, which makes the two spins' bands the same at every k-point. Of the orders that were searched, the best altermagnet lies within 4 meV per magnetic atom of it, which is too close to rank. That compares the best order of each sort on the structure and k-points of the search's rougher runs, and so leaves out what each gains by relaxing.", "The remaining notes are on the crystal's structure and ground state.", "DFT often gives a metal weak moments that the real one lacks, so this one's may not be real."]}}